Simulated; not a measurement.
{"material": "amorphous SiO₂/largely crystalline HfO₂ with an oxide layer of 50% Gd and 50% Zr", "family": "dipole layers between amorphous silica and largely crystalline hafnia", "design": {"dopant": "Gd", "codopant": "Zr", "share": 50}, "added_cations_1e14_per_cm2": {"Gd": 3.63, "Zr": 3.63}, "method": "Learned potentials made this structure. NEP89 quenched the two films, and PET-MAD relaxed them, and then, with every mass set to 25 u, melted the middle of the stack at 5000 K, held it at 3200 K for 4.5 ps, cooled it to 1400 K in 9 ps and then to 100 K, and relaxed it. r²SCAN in VASP at 420 eV (PAW, Γ point, dipole correction) then relaxed it for up to 12 steps, towards 0.12 eV/Å. Atoms tagged 0 stayed where the potentials put them, and those tagged 2 moved as one body. A threshold shift is the vacuum step of a blank, which is the same stack with a layer of HfO₂, less this stack's. The learned potential is poor for open 4f shells, so it melted Y in place of Gd, and only the DFT relaxation tells the two apart. There Gd is trivalent, with its 4f electrons held in the core, so their levels are left out of the gap. Our DFT code has no PAW file of Eu, Gd or Yb with 4f in the core, so VASP calculated these cells. The undoped ones are our DFT code's.", "check_against_measurements": "This method missed its check: for six elements, differences between mean shifts were 0.32 V off, where 0.25 was allowed and predicting no change gives 0.44. That supports a large change's direction, and not its size. The other quantities are unchecked. Measured with Gd alone, in other stacks: about −0.35 V from a cap of unknown dose, though +0.11 V without the gate's silicon overlayer (Caraveo-Frescas et al., Applied Physics Letters, 2012). No measured shift was compared for Zr.", "limits": "There is no silicon channel, gate metal or fixed charge, and the layer was put at the interface by hand. The potentials have no explicit long-range electrostatics. PET-MAD's energies favour large dipoles more than r²SCAN's do, so it probably exaggerates differences between layers. The slab's free faces can set its gap. The melt's height is fixed by an assumed volume for each oxide, which the added thickness mostly repeats.", "note": "This is one small glass. Its step scatters from glass to glass by 0.6 to 1.2 V, depending on the layer, so only the mean of many is a prediction. A state's shares are of its weight inside VASP's PAW spheres, and another division would give other shares.", "zero_of_the_shifts": "The blank only adds HfO₂ to HfO₂, which should shift nothing, yet its vacuum step lies 0.26 ± 0.05 V from that of the stack with no layer, for an unknown cause. So the zero of these shifts is unsure by about that much, and those from the blank were mostly more negative than the measured ones. This layer's mean shift is negative from the blank and positive from the stack with no layer, so the calculation doesn't show which way it moves a threshold.", "threshold_shift_of_all_cells_V": {"mean": -0.202, "standard_error": 0.063, "cells": 128, "mean_from_the_stack_with_no_layer": 0.063}, "r2SCAN": {"vacuum_step_hafnia_less_silica_eV": -0.848, "slab_gap_eV": 4.512, "highest_filled_state_shares": {"O": 0.94, "Si": 0.0, "Hf": 0.05, "Zr": 0.0, "Gd": 0.0}, "lowest_empty_state_shares": {"O": 0.14, "Si": 0.0, "Hf": 0.84, "Zr": 0.02, "Gd": 0.0}, "threshold_shift_V": -0.442, "largest_force_left_eV_per_angstrom": 0.133, "dopants": {"Gd": {"effective_coordination_number": 5.78, "oxygen_bond_angstrom": 2.286, "share_of_its_oxygens_on_Si": 0.29, "share_of_its_oxygens_on_Hf": 0.62}, "Zr": {"effective_coordination_number": 4.76, "oxygen_bond_angstrom": 2.07, "share_of_its_oxygens_on_Si": 0.24, "share_of_its_oxygens_on_Hf": 0.65}}, "Si_O_Si_bridges": 44, "oxygens_on_one_Si": 8, "O_O_bonds": 0}, "structure_from_the_learned_potentials": {"cell_angstrom": [10.5, 10.5, 29.0], "elements": "O O O Si O Si Si Si Si O O O Si O O Si O O Si O Si O O Si O Si O Si O Si O O O O O Si O O Si O Si O O O O O O Si O O O O O O O Si O Si Si Si Si O Si O O O O O Si O O O O Hf O Hf Hf O O O O O O O O O Hf Hf O O O Hf O Hf O O O O Hf O Hf O O O Hf O Hf Hf O O O O Hf Hf Hf O Hf Hf O Hf O O O Hf Hf Hf O O O Hf O Hf O O O O O O O O Hf O O O O O Zr Zr O Zr O O O O Gd Gd O O O O Gd O Gd O Zr O", "tags": "1010011110010111110000110000100011111101010100100001000111101011010101002212212212222111212111222221221121112122122111121111221212211121211112221111111111111111111111", "positions_angstrom": [[1.991, 7.68, 10.596], [8.64, 5.703, 7.479], [2.247, 9.829, 9.16], [5.654, 4.928, 6.669], [6.681, 10.021, 8.779], [6.082, 0.984, 9.056], [0.194, 4.401, 11.676], [9.388, 8.082, 14.016], [1.522, 4.772, 9.17], [6.353, 4.644, 8.116], [8.553, 8.902, 7.361], [1.092, 3.146, 12.182], [1.719, 0.686, 8.46], [7.528, 1.078, 12.159], [7.3, 6.26, 11.674], [8.464, 0.999, 10.769], [4.734, 0.908, 10.008], [9.933, 1.493, 11.291], [2.967, 1.622, 5.891], [2.766, 3.223, 5.58], [8.082, 9.222, 8.858], [2.188, 3.916, 7.949], [8.132, 7.88, 9.807], [1.039, 1.842, 11.191], [8.873, 7.211, 5.332], [7.969, 4.474, 8.326], [9.904, 9.843, 5.32], [2.728, 4.519, 6.534], [9.183, 4.404, 12.222], [0.227, 0.651, 5.861], [0.451, 7.987, 6.701], [4.494, 1.259, 5.398], [6.684, 3.7, 11.95], [8.932, 10.236, 9.854], [8.181, 4.523, 9.891], [2.908, 8.328, 9.356], [1.371, 1.766, 9.61], [3.319, 6.445, 12.66], [8.563, 2.838, 5.938], [2.412, 1.126, 11.784], [8.208, 5.837, 5.908], [7.332, 1.764, 9.809], [2.876, 1.287, 7.485], [4.837, 1.912, 12.379], [8.455, 3.114, 7.552], [5.592, 3.574, 5.804], [2.648, 5.194, 10.288], [9.53, 8.482, 6.147], [0.432, 0.506, 7.477], [6.58, 5.996, 5.861], [1.726, 0.815, 5.199], [0.336, 8.07, 14.754], [4.114, 5.325, 6.795], [0.811, 6.047, 8.488], [7.326, 1.817, 5.523], [7.992, 7.77, 11.452], [4.064, 9.948, 12.335], [4.03, 0.786, 11.477], [2.248, 6.318, 11.437], [1.43, 6.865, 7.236], [6.434, 2.252, 12.624], [1.761, 5.754, 6.085], [7.801, 4.738, 11.438], [0.293, 4.162, 10.05], [8.563, 4.352, 5.252], [8.338, 6.99, 14.637], [5.712, 1.647, 7.636], [4.382, 8.232, 9.938], [5.797, 2.002, 6.065], [9.339, 7.874, 12.375], [2.737, 7.598, 7.866], [9.898, 2.016, 5.557], [8.192, 3.052, 21.988], [9.666, 10.051, 23.372], [1.484, 2.927, 18.047], [9.668, 3.051, 23.372], [1.828, 8.301, 22.269], [6.932, 8.253, 20.111], [0.462, 4.799, 23.74], [2.942, 6.551, 21.985], [7.415, 4.785, 16.436], [5.662, 6.553, 21.791], [8.52, 1.303, 23.801], [3.269, 4.801, 23.799], [8.19, 6.554, 21.989], [3.902, 5.999, 18.899], [5.431, 2.913, 19.741], [5.554, 6.684, 19.683], [0.461, 8.302, 23.743], [3.996, 3.392, 18.451], [5.661, 10.052, 21.791], [5.478, 10.004, 19.652], [3.748, 7.289, 16.494], [0.072, 6.534, 19.665], [0.415, 3.051, 21.784], [5.71, 1.301, 23.748], [2.944, 3.052, 21.984], [8.521, 8.304, 23.801], [4.415, 3.05, 23.375], [4.398, 8.339, 19.99], [7.079, 1.303, 22.276], [3.268, 1.302, 23.798], [6.598, 4.817, 19.99], [6.563, 6.87, 17.89], [7.08, 4.802, 22.275], [0.942, 0.857, 15.001], [8.144, 8.377, 18.332], [0.325, 10.052, 19.571], [0.412, 10.05, 21.786], [1.322, 6.504, 18.107], [0.413, 6.552, 21.786], [8.522, 4.804, 23.8], [4.687, 9.038, 15.943], [7.077, 8.303, 22.278], [1.831, 4.8, 22.269], [1.584, 1.288, 20.093], [2.492, 4.793, 18.049], [2.925, 1.454, 18.099], [9.499, 4.784, 19.94], [4.412, 10.051, 23.376], [9.081, 6.522, 18.13], [5.239, 0.014, 14.712], [4.295, 1.185, 19.629], [8.073, 4.749, 18.371], [1.83, 1.302, 22.268], [9.666, 6.552, 23.372], [1.543, 4.712, 20.054], [5.71, 4.801, 23.745], [1.654, 10.174, 17.928], [4.413, 6.55, 23.375], [5.665, 3.051, 21.791], [8.065, 1.351, 18.357], [6.665, 2.935, 18.172], [7.034, 10.094, 18.407], [3.268, 8.301, 23.797], [1.518, 8.336, 20.144], [0.461, 1.302, 23.74], [6.816, 1.373, 20.151], [5.185, 7.545, 14.421], [9.569, 1.158, 19.717], [0.196, 3.015, 19.651], [2.94, 10.052, 21.985], [8.19, 10.052, 21.988], [5.709, 8.301, 23.75], [0.874, 5.786, 12.128], [9.585, 9.803, 17.597], [6.726, 6.582, 15.677], [0.633, 9.757, 15.927], [8.951, 9.629, 14.422], [7.251, 0.098, 14.888], [9.221, 3.098, 18.134], [2.627, 4.853, 16.042], [4.387, 9.778, 17.823], [6.815, 8.802, 16.101], [2.884, 8.095, 18.447], [4.934, 8.047, 12.042], [6.917, 8.802, 12.006], [9.549, 8.395, 19.792], [2.734, 9.529, 15.421], [7.56, 1.283, 16.375], [5.873, 3.118, 16.069], [3.77, 1.804, 16.301], [3.058, 0.884, 14.396], [5.258, 5.052, 15.084], [3.592, 6.098, 14.872], [6.656, 2.235, 14.208]]}, "structure_after_r2SCAN": {"cell_angstrom": [10.5, 10.5, 29.0], "elements": "O O O Si O Si Si Si Si O O O Si O O Si O O Si O Si O O Si O Si O Si O Si O O O O O Si O O Si O Si O O O O O O Si O O O O O O O Si O Si Si Si Si O Si O O O O O Si O O O O Hf O Hf Hf O O O O O O O O O Hf Hf O O O Hf O Hf O O O O Hf O Hf O O O Hf O Hf Hf O O O O Hf Hf Hf O Hf Hf O Hf O O O Hf Hf Hf O O O Hf O Hf O O O O O O O O Hf O O O O O Zr Zr O Zr O O O O Gd Gd O O O O Gd O Gd O Zr O", "tags": "1010011110010111110000110000100011111101010100100001000111101011010101002212212212222111212111222221221121112122122111121111221212211121211112221111111111111111111111", "positions_angstrom": [[2.068, 7.691, 10.554], [8.64, 5.703, 7.479], [2.26, 9.841, 9.154], [5.654, 4.928, 6.669], [6.681, 10.021, 8.779], [6.126, 1.003, 9.031], [0.293, 4.409, 11.71], [9.841, 7.831, 13.745], [1.542, 4.776, 9.157], [6.353, 4.644, 8.116], [8.553, 8.902, 7.361], [1.131, 3.108, 12.199], [1.719, 0.686, 8.46], [7.592, 1.071, 12.187], [7.378, 6.285, 11.65], [8.507, 0.985, 10.769], [4.746, 0.966, 9.895], [9.973, 1.46, 11.299], [2.967, 1.622, 5.891], [2.766, 3.223, 5.58], [8.082, 9.222, 8.858], [2.188, 3.916, 7.949], [8.117, 7.862, 9.762], [1.073, 1.829, 11.184], [8.873, 7.211, 5.332], [7.969, 4.474, 8.326], [9.904, 9.843, 5.32], [2.728, 4.519, 6.534], [9.273, 4.472, 12.217], [0.227, 0.651, 5.861], [0.451, 7.987, 6.701], [4.494, 1.259, 5.398], [6.784, 3.685, 11.911], [8.952, 10.214, 9.855], [8.235, 4.527, 9.88], [2.954, 8.354, 9.311], [1.348, 1.773, 9.589], [3.574, 6.446, 12.431], [8.563, 2.838, 5.938], [2.491, 1.139, 11.686], [8.208, 5.837, 5.908], [7.374, 1.75, 9.818], [2.876, 1.287, 7.485], [4.902, 1.925, 12.279], [8.455, 3.114, 7.552], [5.592, 3.574, 5.804], [2.731, 5.201, 10.193], [9.53, 8.482, 6.147], [0.432, 0.506, 7.477], [6.58, 5.996, 5.861], [1.726, 0.815, 5.199], [0.812, 7.779, 14.413], [4.114, 5.325, 6.795], [0.811, 6.047, 8.488], [7.326, 1.817, 5.523], [8.197, 7.733, 11.404], [4.178, 9.942, 12.128], [4.089, 0.818, 11.35], [2.383, 6.32, 11.348], [1.43, 6.865, 7.236], [6.478, 2.278, 12.648], [1.761, 5.754, 6.085], [7.881, 4.751, 11.433], [0.356, 4.17, 10.085], [8.563, 4.352, 5.252], [8.777, 6.767, 14.375], [5.712, 1.647, 7.636], [4.468, 8.26, 9.772], [5.797, 2.002, 6.065], [9.658, 7.685, 12.096], [2.737, 7.598, 7.866], [9.898, 2.016, 5.557], [8.571, 2.806, 21.529], [10.045, 9.805, 22.914], [1.896, 2.702, 17.674], [10.046, 2.805, 22.914], [2.207, 8.055, 21.811], [7.319, 8.049, 19.705], [0.841, 4.553, 23.282], [3.32, 6.305, 21.526], [7.514, 4.74, 16.211], [6.042, 6.307, 21.332], [8.9, 1.056, 23.342], [3.648, 4.555, 23.34], [8.569, 6.308, 21.53], [4.296, 5.767, 18.485], [5.912, 2.628, 19.299], [5.943, 6.482, 19.234], [0.84, 8.056, 23.285], [4.44, 3.162, 18.082], [6.04, 9.805, 21.333], [5.886, 9.792, 19.217], [4.192, 7.141, 16.13], [0.431, 6.272, 19.228], [0.794, 2.804, 21.326], [6.089, 1.055, 23.289], [3.323, 2.805, 21.526], [8.9, 8.057, 23.343], [4.794, 2.804, 22.916], [4.802, 8.116, 19.532], [7.458, 1.056, 21.818], [3.647, 1.056, 23.339], [6.993, 4.569, 19.49], [6.841, 6.915, 17.455], [7.459, 4.556, 21.816], [1.18, 0.696, 14.665], [8.519, 8.152, 17.968], [0.663, 9.786, 19.161], [0.791, 9.804, 21.327], [1.681, 6.194, 17.658], [0.792, 6.306, 21.327], [8.901, 4.558, 23.342], [5.03, 8.976, 15.564], [7.456, 8.057, 21.819], [2.21, 4.554, 21.811], [1.972, 1.034, 19.664], [2.897, 4.535, 17.724], [3.285, 1.142, 17.833], [9.901, 4.506, 19.497], [4.791, 9.805, 22.917], [9.382, 6.267, 17.759], [5.567, -0.102, 14.335], [4.707, 0.967, 19.296], [8.467, 4.436, 17.93], [2.208, 1.056, 21.81], [10.045, 6.306, 22.914], [1.94, 4.48, 19.645], [6.089, 4.554, 23.286], [1.988, 9.959, 17.55], [4.792, 6.304, 22.916], [6.044, 2.804, 21.332], [8.503, 1.076, 17.765], [7.061, 2.589, 17.647], [7.398, 9.865, 17.919], [3.647, 8.055, 23.338], [1.866, 8.065, 19.711], [0.84, 1.056, 23.282], [7.237, 1.098, 19.709], [5.432, 7.508, 14.049], [9.967, 0.926, 19.209], [0.561, 2.754, 19.203], [3.319, 9.806, 21.527], [8.569, 9.806, 21.53], [6.088, 8.055, 23.292], [1.088, 5.736, 12.149], [9.979, 9.507, 17.253], [7.047, 6.507, 15.284], [0.926, 9.563, 15.549], [9.454, 9.38, 14.152], [7.636, -0.133, 14.372], [9.636, 2.854, 17.642], [3.442, 4.508, 15.753], [4.69, 9.695, 17.459], [7.146, 8.674, 15.566], [3.242, 7.886, 18.018], [5.192, 8.078, 11.841], [7.278, 8.845, 12.104], [9.92, 8.123, 19.416], [3.049, 9.358, 15.098], [8.376, 0.871, 15.814], [5.643, 3.294, 15.892], [4.009, 1.582, 16.021], [3.291, 0.791, 14.132], [5.677, 5.072, 14.476], [3.96, 6.022, 14.513], [6.666, 2.259, 14.215]]}, "run_times": ["melt and quench of 2 cells with the learned potential PET-MAD, 64 runs (166 atoms): 2,068 to 4,930 s each on 4 vCPUs (AMD EPYC, Intel Xeon).", "r²SCAN relaxation in VASP, 128 runs (166 atoms): 1,004 to 11,550 s each on 16 vCPUs (AMD EPYC, Intel Xeon).", "HSE06 single point in VASP, 4 runs (166 atoms): 1,607 to 2,056 s each on 16 vCPUs (AMD EPYC, Intel Xeon)."]}